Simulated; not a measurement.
{"formula": "YRh3", "space_group": "R-3m", "property": "optical response and colour of a metal", "method": {"name": "r²SCAN", "program": "dft", "known_error": "In our tests on 21 metals, its reflectance near 633 nm missed the measured one by 4 percentage points in the median, but by 19 to 28 in copper, TiN and AuAl₂, and in an earlier test by 38 in VN."}, "notes": ["The spectrum is that of independent particles, without local fields or spin–orbit coupling. The free electrons' damping isn't calculated, but taken as 0.1 eV. The transitions between bands are smeared by 0.1 eV, and their lifetimes, which would smooth peaks and dips, are left out.", "A reflectance is a flat surface's at normal incidence, and the colour is that of its mirror reflection in daylight. They and ε are means over polarisations. The film is free-standing and has that mean ε, and the sunlight is AM1.5G. The sphere is far smaller than the wavelength, and a value for a range is a mean over photon energy.", "The lowest plasmon is taken as the first energy at which ε₁ rises through zero with an ε₂ under 2, or under 5 if that zero is sharp. The strongest peak of energy loss can lie far higher. Over 8 eV ε₁ often grazes zero, so the plasmon can be many eV wide, and another zero could have counted. Its energy hasn't been tested against measurement."], "caution": "The crystal's structure or ground state is in some doubt; see the notes after the results.", "values": {"unscreened_plasma_energy_of_free_electrons_eV": 3.91, "least_unscreened_plasma_energy_over_polarisations_eV": 3.43, "polarisation_of_plasmon_and_onset": "across c", "lowest_plasmon_eV": 9.96, "interband_onset_eV": null, "reflectance_percent": {"450 nm": 60, "550 nm": 64, "633 nm": 68, "650 nm": 68}, "permittivity_at_633_nm": {"ε1": -12, "ε2": 27}, "interband_ε2": {"0.5 eV": 88, "0.75 eV": 69, "1 eV": 58, "1.25 eV": 50, "1.5 eV": 41, "2 eV": 26, "3 eV": 17, "5 eV": 7.0}, "plasmonic_quality_−ε1/ε2_at_633_nm": 0.45, "colour_CIELAB": {"L*": 84, "a*": 1, "b*": 4, "C*": 4}, "sunlight_absorbed_by_an_opaque_piece_percent": 32, "daylight_through_a_10_nm_film_percent": 18, "width_of_hyperbolic_range_eV": 0.0, "absorption_of_a_small_sphere_in_water_um2_per_um3": {"400 to 700 nm": 12, "700 to 1350 nm": 3.2}, "mean_interband_ε2_from_800_to_2500_nm": 59}, "structure": {"cell": {"a": 5.224, "c": 26.06}, "sites": [["Y", "3a", 0, 0, 0], ["Y", "6c", 0, 0, 0.1387], ["Rh", "3b", 0, 0, 0.5], ["Rh", "6c", 0, 0, 0.3328], ["Rh", "18h", 0.1667, 0.8333, 0.2511]], "relaxed_in": "r²SCAN", "starting_structure": "a calculated one from the Open Quantum Materials Database"}, "ground_state": {"method": "r²SCAN", "program": "dft", "energy_above_hull_meV_per_atom": 6, "magnetic_order": "none"}, "notes_on_the_results": {"notes": ["The free electrons' plasma energy is 3.91 eV (4.1 across c and 3.4 along c). The plasmon is given for light polarised across c, where the crystal conducts best. With the transitions between bands, the lowest plasmon lies at 9.96 eV, where that polarisation's ε₁ rises through zero and ε₂, with the free electrons' part, is 1.0.", "For light polarised across c, the ε₂ of the transitions between bands is already over 1 at 0.3 eV, the lowest energy that is looked at, so no onset is given. A clear window, in which it stays under 1 just above the plasmon, is looked for only where the plasmon lies under 5 eV.", "At 633 nm, depending on the polarisation, it reflects 65% across c and 73% along c, a contrast of 9 points by the unrounded values.", "The absorption of a small sphere of it in water has no strong, clear peak between 0.5 and 5 eV, but rises to 77 μm² per μm³ by 5 eV. The sphere's plasmon needs ε₁ near −3.5 and a small ε₂.", "From 0.77 eV to 1.11 eV, ε₁ is negative for one polarisation and positive for another. But to count as hyperbolic it has to be larger in size than ε₂ in both, and no such range is 0.05 eV wide. Within that stretch it comes nearest at 0.96 eV, where ε is −15 + 55i across c and 11 + 70i along c.", "The remaining notes are on the crystal's structure and ground state.", "The crystal lies 6 meV per atom above another structure of this formula, one from the Materials Project in space group P6_3/mmc."]}, "run_times": {"this_property": ["r²SCAN single point with independent-particle optics (12 atoms, 338 k-points, 169-point k-mesh for the optics, 216 bands, k·p interpolation between the k-points): 2.7 min on 4 vCPUs (Intel Xeon)."]}}